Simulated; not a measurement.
{"fragment": "Ir(CH2CHCH)", "formula": "IrC3H4", "covered_by": "Si*, 24 in the cell, or 15.3 a nm²", "face": "IrSi(011)", "about": "Part of a network of reactions for the thermal atomic layer deposition of IrSi on itself. The slab was cut from the crystal at rev-vdW-DF2's lattice (a = 5.556, b = 3.295, c = 6.265 Å), and is 7.4 Å thick, with its lowest 50% of atoms held and Si outermost. In rev-vdW-DF2 it had the lowest surface energy, by only 1 to 3%, of 38 endings of 9 low-index faces that aren't polar, each in its smallest cell, at chemical potentials midway between those of the film's equilibria with its two neighbouring solids. In rev-vdW-DF2's tests of this slab with Cl, CO and an adatom, a finer k-mesh than the energies' moved an energy of adsorption by up to 0.03 eV (1.6%), and more held layers by 0.07 eV (4.1%), where the percentages are of those energies' mean size.", "method": "Plane-wave PAW DFT in our DFT code. rev-vdW-DF2 made the structures and vibrations, from starts that learned potentials proposed, and r²SCAN+rVV10, optB88-vdW and RPBE are single points on those structures. optB88-vdW is close kin to rev-vdW-DF2, so their agreement shows little. RPBE has no dispersion, so it binds large fragments too weakly, to the slab and to each other. A star marks what is adsorbed. Energies are electronic, with no zero-point energy unless they say so. PET-MAD ran with D3 dispersion. The slab is Ir48Si48, with its lowest 48 atoms held, in a cell of 1.57 nm² by 27.5 Å, with a dipole correction. Its k-mesh is 2×2 shifted for structures and 2×2 shifted for energies, which are extrapolated from a Gaussian smearing of 0.2 eV. Each energy had a search for lower electronic states. rev-vdW-DF2's also tested for a magnet, and the other methods have spin only where it found one. In a bond or a structure the slab's atoms are marked (s) and the layer's (l), and z is from the slab's highest atom under the layer alone. Atoms count as bonded within 1.22 times the sum of their covalent radii plus 0.1 Å, and hollows of different stacking aren't told apart. Wavenumbers are with the slab held still, so by the reduced mass the stretch of a bond to one of its atoms is too low, by up to about half where that atom is much the lighter. The layer is held still too, so the stretch of a heavy atom's bond to one of its light atoms can be several times too low. The layer serves as the surface. Its atoms stay near their places in the lowest arrangement found in which all touch the slab, and none of the slab's moves by over about 1.8 Å. Each energy is taken against that layer alone. Whatever the equation names is added to the whole layer. Whether such a layer would form, or last at a process's temperature, isn't tested here.", "the_layer_alone_in_rev-vdW-DF2": {"copies_by_their_bonds": {"Si to 2 Ir and 1 Si": 7, "Si to 1 Si": 7, "Si to 1 Ir and 1 Si": 6, "Si to 1 Ir and 2 Si": 3, "Si to 2 Ir": 1}, "contacts_of_bonding_length_between_copies": {"Si–Si": 36}}, "known_errors": ["Against 9 binding energies of H, O and small molecules on Ru, Rh and Ir, derived from measurements, the mean absolute error was 0.33 eV (29% of the mean size) in rev-vdW-DF2, 0.49 (43%) in r²SCAN+rVV10, 0.33 (29%) in optB88-vdW and 0.29 (25%) in RPBE. In rev-vdW-DF2, all of them were too strong. RPBE's error is mostly that of NH₃ and two alkanes, which it binds too weakly or not at all. In rev-vdW-DF2, 7 differences between them of over 0.2 eV (0.61 on average) were 25% off, and 100% had the right sign. So rev-vdW-DF2 missed our pass mark (0.2 eV and 25%, with differences under 50% off and 85% right in sign). Trends between faces are barely tested. No measured case had a halogen, a precursor or a large ligand, or was on Mo or a compound.", "In all 26 whole reactions that were checked against tabulated enthalpies (of metal halides, carbonyls and RuO₄), all four methods put the way from the gaseous precursor to the film too far uphill, by a mean 1.6 to 1.9 eV a molecule (47% to 57% of the mean size). Their spread doesn't show this error, and how it's shared among the steps is unknown.", "That check is of clean faces. Among spectators only two values were checked, water's binding among O on Ru and CO's barrier to burning among O on Rh (with 0.44 of a layer, against the measured 0.5), and the mean absolute error was 0.18 eV (20% of the mean size) in rev-vdW-DF2, 0.33 (37%) in r²SCAN+rVV10, 0.18 (21%) in optB88-vdW and 0.27 (30%) in RPBE. These are too few for a pass.", "A lower arrangement may exist. A fragment that is no step's reactant has seldom had such a start.", "Of 161 random states and tops on covered faces, a search twice as long from another seed found one lower by over 0.1 eV for 29 (18%), by 1.12 eV at most, and only a higher one for 25. It found one for 1 of the 2 that had none.", "In 14 random cases with no spin in the narrower cells, VASP's r²SCAN+rVV10 gave the saddles' heights over their two ends within 0.008 eV of this program's on average (1.0% of their mean size), and 0.04 eV at worst."], "search": "The learned potential PET-MAD relaxed 112 starts, and then 64 changes to the lowest. Another learned potential relaxed the lowest again, with more starts. DFT relaxed 5 of the proposed structures. The given state is from one that was taken from the path of a step.", "reaction": "Ir(solid) + 3 CH4(g) → Ir(CH2CHCH)* + 4 H2(g)", "its_energy_eV": {"clean": {"rev-vdW-DF2": 3.23, "r²SCAN+rVV10": 3.39, "optB88-vdW": 3.32, "RPBE": 4.19}}, "in_rev-vdW-DF2": {"bonded": "Ir to 1 Ir and 6 Si; C to 1 Si", "bonded_on_the_clean_face": "Ir to 4 Ir and 2 Si; C to 1 Ir and 1 Si", "bonds_to_the_slab_Å": {"Ir1–Si(l)": [2.41, 2.44, 2.45, 2.49, 2.54], "Ir1–Si(s)": [2.41], "Ir1–Ir(s)": [2.94], "C2–Si(l)": [1.86]}, "own_bonds_Å": {"C2–H3": 1.09, "C2–C4": 1.35, "C4–H5": 1.1, "Ir1–C6": 2.16, "C4–C6": 1.5, "C6–H7": 1.1, "C6–H8": 1.11}, "bader_charge_e": -1.96, "bader_charges_e": {"Ir1": -1.14, "C2": -0.76, "H3": 0.04, "C4": -0.02, "H5": 0.03, "C6": -0.14, "H7": 0.02, "H8": 0.01}, "work_function_eV": {"the_layer_alone": 4.74, "with_it": 4.69}}, "notes": ["Ir(CH2CHCH)* is bound differently on the clean face (Ir to 4 Ir and 2 Si; C to 1 Ir and 1 Si), so the two faces' values are of unlike states."], "doubts": ["Some of these results are doubtful; see the notes after them."], "notes_on_the_results": {"doubts": ["Ir(CH2CHCH)* moves an atom of the slab or the layer by 1.43 Å, so it doesn't simply lie on the face as that was cut.", "The layer itself may not last. In rev-vdW-DF2 a structure of it in which a copy rose out of contact with the slab lay 0.23 eV lower, and was set aside."]}, "run_times": ["a search for a fragment's layers with the learned potential PET-MAD (132 atoms): 5,184 s on 16 vCPUs (AMD EPYC).", "anneals by molecular dynamics, and relaxations with a learned potential, and not DFT (120 atoms): 86 s on one shared H100.", "relaxations with a learned potential, and not DFT, 2 runs (120 to 128 atoms): 2 to 35 s each on one shared H100.", "rev-vdW-DF2 relaxation of a slab in our DFT code, 10 runs (120 to 128 atoms): 141 to 713 s each on 16 vCPUs (AMD EPYC, Intel Xeon).", "rev-vdW-DF2 single point on a slab in our DFT code, with a search for lower electronic states, 4 runs (120 to 128 atoms): 59 to 459 s each on 16 vCPUs (AMD EPYC, Intel Xeon).", "a search for a fragment's poses with the learned potential PET-MAD (128 atoms): 1,294 s on 16 vCPUs (Intel Xeon).", "r²SCAN+rVV10 single point on a slab in our DFT code, with a search for lower electronic states, 2 runs (120 to 128 atoms): 219 to 440 s each on 16 vCPUs (AMD EPYC).", "optB88-vdW single point on a slab in our DFT code, with a search for lower electronic states, 2 runs (120 to 128 atoms): 71 to 156 s each on 16 vCPUs (AMD EPYC, Intel Xeon).", "RPBE single point on a slab in our DFT code, with a search for lower electronic states, 2 runs (120 to 128 atoms): 115 to 157 s each on 16 vCPUs (AMD EPYC, Intel Xeon).", "rev-vdW-DF2 force constants of an adsorbate by finite differences in our DFT code, 2 runs (128 atoms): 639 to 651 s each on 16 vCPUs (AMD EPYC)."]}